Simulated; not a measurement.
{"formula": "Li4Ta3NbO12", "space_group": "R3", "property": "barrier to an ion's migration", "of": {"ion": "Li", "charge": 1, "mechanism": "interstitial", "path": "the easiest that leads in all three directions"}, "method": {"name": "r²SCAN in a supercell, on paths from nudged elastic bands in the learned potential PET-MAD", "program": "The DFT code, with UPET 0.3.1 and ASE 3.30 for the paths", "known_error": "For insulators' own interstitials we have compared only four barriers with measurements, and plain r²SCAN was 0.2 to 0.4 eV too low for F in three fluorites, and 0.06 for Ag in AgBr."}, "notes": ["The barrier is the least energy, above the lowest form of one isolated interstitial, at which the hops that were found join into one network in three directions. The energy to make the interstitial, its binding to other defects, and zero-point motion are left out.", "The supercell has 80 atoms and repeats every 10.3 Å, with the crystal's lattice held. The interstitial is made by adding Li⁺, against a uniform background charge, so no polaron goes with it.", "The potential's own values, the hops' lengths, the neighbours at the saddle and the size corrections come from structures that the learned potential PET-MAD relaxed and DFT didn't. The potential was trained on r²SCAN, and has no notion of charge.", "Each energy has its own size correction, for the strain between the defect and its periodic copies, which the potential finds in a cell of 320 atoms.", "Fixed settings of the search for hops, unless a run says otherwise: BFGS relaxes the defect's forms to 0.015 eV/Å or for 150 steps, whichever comes first. A band starts with 5 to 9 images between its ends, and has springs of 1 eV/Å² and the improved tangent. FIRE moves it to 0.3 eV/Å or for 25 steps, and then, with its top image climbing and looser limits for the others, to 0.04 eV/Å or for 80 steps. A band that passes a resting place is split there. A top image that hasn't settled is then moved on its own, by BFGS. A hop is given up if its ends relax to other places, if over 0.12 eV/Å is left on its top image, or if an atom jumps over 2.2 Å between images. In a larger cell BFGS relaxes each form and saddle to 0.01 eV/Å or for 110 steps, with a saddle kept from moving along its band. Any band still running 120 minutes into the search is stopped, and so is any relaxation at 180 minutes.", "Fixed settings of DFT's correction of a hop: it takes up to 10 quasi-Newton steps, which start from the potential's force constants and move no atom over 0.2 Å. They end once the next is predicted to change the energy by under 0.02 eV, or 0.06 after the last that is allowed, and that change is added. A saddle whose first forces reach 0.15 eV/Å (rms) is also tested by a step off it, if any step is left.", "The values leave out spin–orbit coupling.", "The remaining notes are on the crystal's structure and ground state.", "In a wide-gap oxide of Ti, V, Nb, Ta, Mo or W, the gap in r²SCAN is typically 0 to 15% below the measured edge of absorption, by our tests."], "caution": "Some of these results are doubtful; see the notes after them.", "values": {"barrier_in_all_three_directions_eV": 0.81, "hops_calculated_in_DFT": [{"between": "form A and form C", "atoms_move_by_Å": [3.05, 1.58], "saddle_above_the_lowest_form_eV": 0.78}, {"between": "form C and form D", "atoms_move_by_Å": [3.04, 1.62], "saddle_above_the_lowest_form_eV": 0.81}, {"between": "form A and form B", "atoms_move_by_Å": [3.04, 1.62], "saddle_above_the_lowest_form_eV": 0.81}, {"between": "form B and form D", "atoms_move_by_Å": [3.04, 1.63], "saddle_above_the_lowest_form_eV": 0.81}], "energy_above_the_lowest_form_eV": {"form B": 0.0, "form A": 0.0, "form C": 0.01, "form D": 0.03}, "neighbours_of_the_ion_that_moves_farthest": {"at_the_limiting_saddle": "2 O at 1.73 to 1.76 Å, 3 more O at 2.08 to 2.53 Å and 4 Ta at 2.59 to 2.85 Å", "nearest_other_atom_there": "Li at 2.46 Å", "nearest_O_there_had_they_not_moved": "1.45 to 1.58 Å"}, "size_correction_in_the_barrier_eV": -0.01, "by_the_learned_potential_alone": {"barrier_in_all_three_directions_eV": 0.82, "energies_along_the_limiting_hop_without_size_correction_eV": [0.01, 0.17, 0.51, 0.82, 0.64, 0.28, 0.03], "limiting_hop_bows_by_Å": 0.0}}, "structure": {"cell": {"a": 5.136, "c": 27.638}, "sites": [["Li", "3a", 0, 0, 0], ["Li", "3a", 0, 0, 0.2489], ["Li", "3a", 0, 0, 0.4987], ["Li", "3a", 0, 0, 0.7482], ["Ta", "3a", 0, 0, 0.1405], ["Ta", "3a", 0, 0, 0.3905], ["Ta", "3a", 0, 0, 0.8904], ["Nb", "3a", 0, 0, 0.6402], ["O", "9b", 0.0459, 0.7025, 0.3567], ["O", "9b", 0.0469, 0.3439, 0.1067], ["O", "9b", 0.0469, 0.3436, 0.6066], ["O", "9b", 0.0471, 0.703, 0.8567]], "relaxed_in": "r²SCAN", "starting_structure": "an ordered model of a disordered alloy, made by putting other elements into a structure from the Materials Project or the Crystallography Open Database and relaxing it with the learned potential PET-OMat"}, "ground_state": {"method": "r²SCAN", "program": "dft", "energy_above_hull_meV_per_atom": 1, "magnetic_order": "none"}, "notes_on_the_results": {"notes": ["As the potential relaxes it, without DFT, the interstitial can rest in several forms. Form A is at (0.67, 0.33, 0.39), with 6 O at 2.03 to 2.10 Å and 1 Ta at 2.50 Å. Form B, which is 0.01 eV higher, is at (0.33, 0.67, 0.47), with 6 O at 2.03 to 2.11 Å and 1 Ta at 2.51 Å. Form C, which is 0.02 eV higher, is at (0.67, 0.33, 0.64), with 6 O at 2.04 to 2.09 Å and 1 Ta at 2.50 Å. Form D, which is 0.03 eV higher, is at (0.00, 0.00, 0.56), with 6 O at 2.04 to 2.08 Å and 1 Nb at 2.50 Å.", "For the lowest interstitial, the limiting saddle, the other forms and the other saddles, DFT's energy is that of a structure which the potential relaxed and DFT didn't, since DFT's forces on it were already small.", "On the potential's interstitial and saddle, r²SCAN found forces of 0.06 eV/Å (rms), so small that the energy to be gained by relaxing was only estimated.", "The easiest path, which crosses the crystal in the ab plane, takes 0.78 eV, by a calculation that rests partly on structures which only the potential relaxed.", "In the supercell the potential has 0.74 eV for the saddle that limits its own easiest path, and on the same structures, with no atom moved, a second potential, PET-OMat, has 0.79 eV.", "The search follows a limited number of forms and hops, and can miss a lower path. Of 16 candidate hops, 9 were followed to a saddle, and 1 of those proved to be several hops in a row."]}, "run_times": {"this_property": ["The learned potential PET-MAD, relaxations and nudged elastic bands for an interstitial's hops (81 atoms, at least 9 paths, minima and saddles relaxed again with 321 atoms): 16 min on 16 vCPUs (Intel Xeon).", "The learned potential PET-MAD, finite-difference Hessian to precondition DFT's steps, 8 runs (81 atoms): 53 to 58 s each on 4 vCPUs (Intel Xeon), summing to 7.3 min.", "r²SCAN single point, 8 runs (81 atoms, 1 k-point, charged cell): 11 to 16 s each on 4 vCPUs (AMD EPYC), summing to 1.9 min.", "Together these used 4.9 vCPU-hours."]}}